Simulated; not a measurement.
{"formula": "V3Te", "space_group": "Pm-3n", "property": "surface energy and work function", "of": {"face": "(1 0 0)", "terminations": ["V, with V2Te at 1.22 Å beneath it as cut", "V2Te, with V at 1.22 Å beneath it as cut"]}, "method": {"name": "r²SCAN on a slab", "program": "dft", "known_error": "In our r²SCAN tests, work functions were 0.2 eV too low on average and up to 0.7 (37 faces of 16 crystals), and five elements' mean surface energies within 21% of measurement; compounds' are untested."}, "notes": ["The surface stress is rough: in our test on one face of a metal, it went from 0.8 to 1.9 N/m with the mesh and the thickness.", "The cut breaks 37.8 V–V (2.44 to 2.99 Å) and 25.2 V–Te (2.73 Å) bonds per nm², for the two new faces together.", "The slab's two sides differ, so its energy and stress are their means, and any pair of numbers is in the order of the terminations.", "The slab is bare and stoichiometric. A learned potential (PET-OMat) chose its cut and starting positions, from which r²SCAN relaxed it, with its middle held. A reconstruction may have been missed, and no other thickness was tried.", "The values leave out spin–orbit coupling."], "structure": {"cell": {"a": 4.882}, "sites": [["V", "6c", 0.25, 0, 0.5], ["Te", "2a", 0, 0, 0]], "relaxed_in": "r²SCAN", "starting_structure": "a calculated one from the Alexandria database", "slab": {"atoms": 24, "thickness_A": 14.6, "surface_cell": {"a": 4.88, "b": 4.88, "gamma": 90.0}}}, "values": {"mean_surface_energy_J_per_m2": 2.07, "work_function_eV": [3.74, 3.71], "mean_tensile_surface_stress_averaged_over_directions_N_per_m": 2.1, "outer_atoms_move_out_from_slab_middle_A": [{"V": -0.17}, {"V": -0.21, "Te": 0.24}]}, "ground_state": {"method": "r²SCAN", "program": "dft", "energy_above_hull_meV_per_atom": 130, "magnetic_order": "none"}, "notes_on_the_results": {"notes": ["Another cut of this face gives 1.95 J/m²."]}, "run_times": {"this_property": ["The learned potential PET-OMat, first guess at the structure, which DFT may not use (8 atoms): 7 s on 4 vCPUs (AMD EPYC).", "The learned potential PET-OMat, screening and relaxations of candidate slabs, 3 runs (at most 112 atoms): from 54 s (1 face) to 1.9 min (8 faces) on 16 vCPUs, summing to 3.9 min.", "r²SCAN relaxation in a fixed cell, 2 runs (24 atoms, 48 k-points, cell with vacuum): 75 s (5 steps) and 3.3 min (6 steps) on 4 vCPUs.", "r²SCAN single point, 4 runs: from 30 s (16 atoms, 896 k-points) to 4.1 min (24 atoms, 96 k-points, cell with vacuum) on 4 vCPUs, summing to 9.8 min.", "r²SCAN relaxation in a fixed cell, 4 runs (cell with vacuum): from 32 s (32 atoms, 36 k-points, 5 steps) to 3.6 min (64 atoms, 24 k-points, 7 steps) on 16 vCPUs (AMD EPYC), summing to 6.5 min.", "r²SCAN single point, 5 runs: from 25 s (32 atoms, 64 k-points, cell with vacuum) to 2.2 min (64 atoms, 40 k-points, cell with vacuum) on 16 vCPUs (AMD EPYC), summing to 5.2 min.", "r²SCAN single point, 2 runs (8 atoms): 29 s (2,016 k-points) and 49 s (1,472 k-points) on 4 vCPUs (AMD EPYC).", "Together these used 5.2 vCPU-hours.", "These runs were for 6 cuts of its faces together."]}}